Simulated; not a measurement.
{"title": "F₂ breaking the Ge–Si dimer bond of (*Si)₂(*SiF)GeF, on Si(100)-(2×1), with one F on each dimer atom", "sort": "cleavage of a dimer bond", "process": "chemical etching, by neutral molecules or atoms in a vacuum, with no ions, light or solvent", "equation": "(*Si)₂(*SiF)GeF + F₂(g) → (*Si)₂GeF₂ + *SiF₂", "notation": "A star marks an atom that is bound to the rest of the solid, a dot a dangling bond, and (g) one molecule or atom in the gas.", "surface": "Si(100)-(2×1), with one F on each dimer atom. Ge took the place of the reacting Si atom.", "molecules": ["F₂, fluorine"], "series": [{"series": "A molecule breaks one of a surface atom's bonds (the proton's relay: none; the surface: Si(100)-(2×1), with one F on each dimer atom; the site: 1; the bond: to *SiF (a dimer bond); the atom's end groups: F; the atom's bonds to the solid: 3; the reacting element: Ge)", "what_changes": "the etchant", "here": "F₂"}, {"series": "A molecule breaks one of a surface atom's bonds (the etchant: F₂; the proton's relay: none; the surface: Si(100)-(2×1), with one F on each dimer atom; the site: 1; the atom's end groups: F; the atom's bonds to the solid: 3; the reacting element: Ge; the kind of bond: one to the solid)", "what_changes": "the bond", "here": "to *SiF (a dimer bond)"}, {"series": "A molecule breaks one of a surface atom's bonds (the etchant: F₂; the proton's relay: none; the surface: Si(100)-(2×1), with one F on each dimer atom; the site: 1; the bond: to *SiF (a dimer bond); the atom's end groups: F; the atom's bonds to the solid: 3)", "what_changes": "the reacting element", "here": "Ge"}, {"series": "A molecule breaks one of a surface atom's bonds (the etchant: F₂; the proton's relay: none; the surface: Si(100)-(2×1), with one F on each dimer atom; the site: 1; the atom's end groups at first: F; the reacting element: Ge; the kind of bond: one to the solid; the earlier steps' gas: F₂)", "what_changes": "the number of earlier steps on that atom, and where an atom has unlike bonds the one that breaks", "here": "0, (*Si)₂(*SiF)GeF, bond to *SiF (a dimer bond)"}, {"series": "A molecule breaks one of a surface atom's bonds (the etchant: X₂; the proton's relay: none; the surface: Si(100)-(2×1), with one X on each dimer atom; the site: 1; the bond: to *SiX (a dimer bond); the atom's end groups: X; the atom's bonds to the solid: 3; the reacting element: Ge)", "what_changes": "the halogen X", "here": "F"}], "method": {"slab": "The slab was cut from the bulk crystal, with 7 atomic layers and an H-capped back. The lowest 2 layers and their H are held. For this record DFT relaxed all but the 32 held atoms of the slab's 80 (GeSi₅₅H₁₆F₈), in a periodic cell of 10.87 by 10.87 Å at 90° (1.18 nm²) that is 25 Å high.", "dft": "Plane-wave PAW DFT, with a cutoff of 570 eV (around which the plane waves fade out), a 2×2 mesh of k-points shifted from Γ by 0.5 and 0.5 of a step, Gaussian smearing of 0.01 eV and a dipole correction. Each gas is one molecule in a box, at the same cutoff. Structures were converged on r²SCAN+rVV10's own forces, to 0.03 eV/Å unless a doubt says otherwise, by our optimiser, in which a learned potential only chooses the next point. Each energy is then a single point with a search for lower electronic states, magnetic ones included. The values in HSE06-D3(BJ), rev-vdW-DF2, RPBE and ωB97M-V are such single points on r²SCAN+rVV10's structures, and not those methods' own minima or saddles. RPBE has no dispersion term, so can put a state that dispersion binds, as it does a large adsorbed molecule, far too high.", "search": "Paths were searched with the potential PET-MAD (PET-MAD-S 1.6, learned from r²SCAN without spin), with D3(BJ) added. From 1 choice of reacting atoms it relaxed 80 poses with the bonds half made, tried to climb from 16 of them to saddles, and drove the bonds from 10 other starts, and found 4 paths, repeats included. One of the lowest paths was then tried in DFT. A path, or another reaction altogether, may exist. Beside those counts, a second search from 28 new starts, with another learned potential, offered DFT no further path. Paths that begin after some other reaction were refused. That was so for 1 of the first search's tries, so another reaction may come first. Products with no other broken bond were also sought from every side of the bond. A further try sought open lines along which to lead the etchant to the bond, but none looked promising in PET-MAD, so DFT followed none.", "zero_point_terms": "They are harmonic, from the vibrations of 12 atoms at and around the reacting bonds, with all the others held.", "warnings": "The optimiser's points go through the program's interface for dynamics, which can warn of a trajectory's energy whenever the search jumps to an unrelated structure. A real change of electronic state at a given structure shows against its single point, and is then listed as a doubt."}, "known_errors": ["Where 17 saddles from the same search were set against experiments, mostly for small molecules on silicon and metals, r²SCAN+rVV10's energy from the gas was off by 0.38 eV on average (70% of their mean size), and too low in 16. Against seven measured activation energies of eliminations from silanes, halodisilanes and germanes in the gas, r²SCAN+rVV10 with zero-point terms was off by 0.18 eV on average (8%), and missed our mark on the changes between like reactions (0.28 eV off, or about 100% of their mean size). On those molecules ωB97M-V (7%) and CCSD(T) (5%) met our marks. The highest step of one atom's removal didn't predict the measured activation energies of eight whole etches of Si and SiO₂, and missed our mark. Three of those, all by halogens or their atoms, had a stage for which no path to a stable product was found, and the other five were off by 0.8 eV on average (about 80%).", "In a random 44 steps with a whole barrier, a harder search from another seed moved that by a mean 0.04 eV (3%), and lowered no highest saddle by over 0.05 eV, but in two it found only a barrier 0.3 or 0.5 eV (5 or 48%) higher. Of eight with a partial or stray path, it lowered one by 1.05 eV (75% of those barriers' mean). Of 11 with no barrier, it gave a saddle in one. ", "Energies are electronic ones, extrapolated to no smearing, with no zero-point, thermal or entropy terms and no spin–orbit coupling. They hold for this slab and coverage, and the slab's size wasn't varied for this case."], "doubts": ["In this step both of the molecule's halves form new bonds. A step in which one atom is taken and the rest escapes as a radical wasn't searched, and may be easier."], "reacting_bonds": {"mechanism_searched": "The reacting Ge atom gains F, and the Si atom from which it parts gains F.", "where_the_product's_search_began": "directly", "bonds_to_form": ["Ge49–F81", "Si52–F82"], "bonds_to_break": ["F81–F82", "Ge49–Si52"]}, "outcome": "No path for this step was found, so the barrier is unknown. The search ended thus: “A fragment took another site first.” The product is the lowest that a separate search with the potential found, relaxed by DFT.", "values": [{"quantity": "barrier", "definition": "No path was found.", "eV": null}, {"quantity": "reaction energy", "definition": "The energy of the surface after the step less that of the reactants apart. It's negative where the step releases energy.", "eV": {"r²SCAN+rVV10": -7.67, "HSE06-D3(BJ)": -7.36, "rev-vdW-DF2": -7.18, "RPBE": -6.45, "ωB97M-V": -7.74}, "agreement": "The slab's 4 methods with dispersion agree on the sign, and span 0.56 eV, or 7% of r²SCAN+rVV10's value. RPBE, without dispersion, has the same sign as r²SCAN+rVV10.", "zero_point_term_to_add_eV": {"r²SCAN+rVV10": 0.07}}], "states": {"about": "All of these are r²SCAN+rVV10's, unless a key names another method. An atom's number is its place in the cell, and a bonded neighbour is any atom within about 1.3 times the sum of the covalent radii, which at a saddle can be a mere contact. Energies count from the surface before the step, with any arriving gas far away. Bader's charges are left out where their basins were doubtful, and on a slab with covalent bonds between like atoms, where their signs can mislead. Löwdin's are on another scale, and are too positive by the electrons that their orbitals miss, as their mean shows. A slab's gap and edges are those of the whole thin slab at its k-points, surface states and underside included, so they aren't the material's own. Those points omit Γ, so they can overstate even the slab's gap, and serve only to compare states. Where a molecule has no bound empty level, its LUMO is a state of its box. The dipole is the whole cell's, and is positive where its positive end is on top.", "in_order": [{"state": "the surface before the step", "is": "a minimum", "lengths_Å": {"Ge49–Si52": 2.46}, "bonded_neighbours_Å": {"Ge49": "F73 1.75, Si48 2.39, Si41 2.39, Si52 2.46", "Si52": "F76 1.60, Si43 2.35, Si44 2.35, Ge49 2.46"}, "loewdin_charges_e": {"Ge49": 0.53, "Si52": 0.73, "mean of all atoms": 0.04}, "gap_eV": {"r²SCAN+rVV10": 1.43, "HSE06-D3(BJ)": 1.88}, "band_edges_from_the_vacuum_eV": {"r²SCAN+rVV10": {"highest_filled": -6.86, "lowest_empty": -5.43}, "HSE06-D3(BJ)": {"highest_filled": -7.23, "lowest_empty": -5.35}}, "dipole_e_Å": -1.1}, {"state": "the arriving gas", "is": "a molecule of F₂", "lengths_Å": {"F81–F82": 1.4}, "bonded_neighbours_Å": {"F81": "F82 1.40", "F82": "F81 1.40"}, "loewdin_charges_e": {"F81": 0.02, "F82": 0.02, "mean of all atoms": 0.02}, "homo_lumo_gap_eV": {"r²SCAN+rVV10": 4.73, "HSE06-D3(BJ)": 7.19}}, {"state": "the surface after the step", "is": "a minimum", "energy_eV": -7.67, "lengths_Å": {"Ge49–F81": 1.72, "Si52–F82": 1.59, "F81–F82": 2.61, "Ge49–Si52": 4.12}, "bonded_neighbours_Å": {"Ge49": "F81 1.72, F73 1.77, Si48 2.39, Si41 2.39", "Si52": "F82 1.59, F76 1.60, Si44 2.34, Si43 2.34", "F81": "Ge49 1.72", "F82": "Si52 1.59"}, "loewdin_charges_e": {"Ge49": 1.04, "Si52": 1.26, "F81": -0.44, "F82": -0.45, "mean of all atoms": 0.04}, "gap_eV": {"r²SCAN+rVV10": 1.43, "HSE06-D3(BJ)": 1.89}, "band_edges_from_the_vacuum_eV": {"r²SCAN+rVV10": {"highest_filled": -6.88, "lowest_empty": -5.45}, "HSE06-D3(BJ)": {"highest_filled": -7.26, "lowest_empty": -5.37}}, "dipole_e_Å": -1.13}]}, "structures": {"about": "Positions in Å of the reacting groups and the atoms that hold them, with the vacuum along +z. The minima and saddles are r²SCAN+rVV10's. The slab is periodic in its plane, so two bonded atoms may be printed a cell apart.", "the surface before the step": "Si41 4.15 6.77 13.72; Si43 4.02 1.41 13.73; Si44 6.75 4.14 13.73; Si48 1.38 4.00 13.72; Ge49 3.23 4.92 14.92; Si52 4.98 3.18 14.94; F73 2.79 5.36 16.56; F76 5.38 2.78 16.44", "the surface after the step": "Si41 4.19 6.82 13.72; Si43 4.01 1.36 13.71; Si44 6.79 4.14 13.71; Si48 1.33 3.96 13.72; Ge49 2.59 5.56 14.98; Si52 5.50 2.65 14.97; F73 1.36 6.80 15.23; F76 6.52 1.63 15.65; F81 2.93 5.22 16.63; F82 4.75 3.41 16.14"}, "run_times": ["r²SCAN+rVV10 relaxation, with the learned potential PET-MAD choosing the steps, 6 runs (80 to 82 atoms): 29 to 97 s each on 16 vCPUs (AMD EPYC).", "r²SCAN+rVV10 single point, with a search for lower electronic states, 9 runs (80 to 82 atoms): 47 to 124 s each on 16 vCPUs (AMD EPYC, Intel Xeon).", "search for the step's paths with the learned potential PET-MAD and D3(BJ), 2 runs (82 atoms): 744 to 1,752 s each on 16 vCPUs (AMD EPYC).", "starts for a second search with the learned potential PET-MAD and D3(BJ), 2 runs (82 atoms): 277 to 408 s each on 8 vCPUs (AMD EPYC).", "searches for saddles and their ends with a learned potential, and not DFT, 2 runs (82 atoms): 162 to 189 s each on one shared H100.", "r²SCAN+rVV10 relaxation of a molecule in the DFT code, with the learned potential PET-MAD choosing the steps (2 atoms): 16 s on 8 vCPUs (AMD EPYC).", "r²SCAN+rVV10 single point of a molecule in the DFT code, with a search for lower electronic states (2 atoms): 18 s on 8 vCPUs (AMD EPYC).", "r²SCAN+rVV10 search for saddles and their ends in the DFT code, with the learned potential PET-MAD choosing the steps, 2 runs (82 atoms): 1,362 to 1,912 s each on 16 vCPUs (AMD EPYC).", "search for the lowest product with the learned potential PET-MAD and D3(BJ) (82 atoms): 355 s on 16 vCPUs (AMD EPYC).", "rev-vdW-DF2 single point of a molecule in the DFT code, with a search for lower electronic states (2 atoms): 8 s on 8 vCPUs (AMD EPYC).", "RPBE single point of a molecule in the DFT code, with a search for lower electronic states (2 atoms): 5 s on 8 vCPUs (AMD EPYC).", "HSE06-D3(BJ) single point of a molecule in the DFT code, with a search for lower electronic states (2 atoms): 14 s on 8 vCPUs (AMD EPYC).", "ωB97M-V single point of a molecule in the DFT code, with a search for lower electronic states (2 atoms): 33 s on 8 vCPUs (AMD EPYC).", "rev-vdW-DF2 single point, with a search for lower electronic states, 2 runs (80 to 82 atoms): 36 to 85 s each on 16 vCPUs (AMD EPYC, Intel Xeon).", "RPBE single point, with a search for lower electronic states, 2 runs (80 to 82 atoms): 35 to 57 s each on 16 vCPUs (AMD EPYC).", "HSE06-D3(BJ) single point, with a search for lower electronic states (80 atoms): 17 s on one H100.", "ωB97M-V single point, with a search for lower electronic states, 2 runs (80 to 82 atoms): 36 to 38 s each on one H200.", "HSE06-D3(BJ) single point, with a search for lower electronic states (82 atoms): 20 s on one H200.", "r²SCAN+rVV10 force constants by finite differences in the DFT code, 6 runs (80 to 82 atoms): 679 to 920 s each on 16 vCPUs (AMD EPYC 9755, Intel Xeon 6975P-C).", "r²SCAN+rVV10 force constants by finite differences in the DFT code (2 atoms): 20 s on 8 vCPUs (AMD EPYC).", "rev-vdW-DF2 single points on 3 structures in the DFT code, with a search for lower electronic states (82 atoms): 164 s on 16 vCPUs (AMD EPYC).", "RPBE single points on 3 structures in the DFT code, with a search for lower electronic states (82 atoms): 194 s on 16 vCPUs (Intel Xeon).", "HSE06-D3(BJ) single points on 3 structures in the DFT code, with a search for lower electronic states (82 atoms): 52 s on one H200.", "search for open lines to the bond with the learned potential PET-MAD and D3(BJ) (82 atoms): 543 s on 16 vCPUs (AMD EPYC).", "search for an intact product with the learned potential PET-MAD and D3(BJ) (82 atoms): 335 s on 16 vCPUs (AMD EPYC)."]}